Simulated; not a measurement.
{"series": "Core levels after adsorption of S on hydroxylated crystalline oxides", "what_changes": "the oxide", "about": "These values are gathered from the members' own records, and the series may have further members that aren't given here. A pair of members is compared in the methods that have both. The methods disagree on it if two put it in opposite orders, each by more than any stated margin, and it's otherwise too close to tell if one is within that margin. Signs are counted likewise. A percentage is null where the mean size is within the margin. Agreement between methods doesn't show that they're right.", "quantities": [{"quantity": "S 2p3/2 binding energy from the clean face's vacuum level, in eV", "methods_and_checks": ["Plane-wave PAW DFT in VASP 6.6.1, as the difference of total energies with and without a core hole, corrected on a surface for the hole's periodic images. Each functional takes the same structure, which r²SCAN+rVV10 in our DFT code relaxed, mostly from a learned potential's proposal. Each element's binding energies are tied to one measured line, so the functionals' agreement on their size shows little, and it's their changes between members that test them. The runs have a frozen core, and on our test molecules r²SCAN's 2p shifts of Al, Si, P and S were on average 6 to 7% larger than all-electron PySCF's, by up to 0.6 eV, and some metals' were off by as large a share or more. A small shift whose initial- and final-state parts nearly cancel can be off by a larger one. A member with unlike atoms of an element gives the sort that its note names. Unless the quantity names an element, that atom can be of another element from one member to the next, as the one that binds comes first. Outside metals each face has its own zero, its vacuum level, so a change of binding energy between faces includes that of their potentials, and spectra wouldn't show it as it stands. Members can differ in their site and coverage, and their own records have the known errors."], "members": [{"member": "hydroxylated α-Al₂O₃(0001), with 15.3 bridging OH per nm²", "note": "2p3/2 of S, bonded to O of the surface; its own record has a doubt; its sort is unchecked against measurements. Its energy was slow to settle, probably as electrons drifted into a level that the hole pulls down, so every functional's value may include some or all of that transfer.", "r²SCAN": 166.22, "HSE06": 166.34, "PBEsol": 166.27}, {"member": "α-cristobalite SiO₂(101) with 4.9 single silanols per nm²", "note": "2p3/2 of S, bonded to O and Si of the surface; its sort is unchecked against measurements", "r²SCAN": 169.54, "HSE06": 169.66, "PBEsol": 169.5}, {"member": "hydroxylated monoclinic HfO₂(-111), with 2.3 terminal OH and 2.3 bridging OH per nm²", "note": "2p3/2 of S, bonded to O and Hf of the surface; its sort is unchecked against measurements", "r²SCAN": 167.5, "HSE06": 167.59, "PBEsol": 167.56}], "agreement": {"margin": 0.1, "all methods": {"on_each_member's_sign": {"agree": 3, "disagree": 0}, "on_each_pair's_order": {"agree": 3, "disagree": 0}}, "HSE06 against r²SCAN": {"on_each_member's_sign": {"agree": 3, "disagree": 0}, "on_each_pair's_order": {"agree": 3, "disagree": 0}, "mean_difference": 0.11, "mean_absolute_difference_as_percent_of_the_mean_size": 0.1, "mean_absolute_difference_in_changes_between_members_as_percent_of_their_mean_size": 0.9}, "PBEsol against r²SCAN": {"on_each_member's_sign": {"agree": 3, "disagree": 0}, "on_each_pair's_order": {"agree": 3, "disagree": 0}, "mean_difference": 0.0233, "mean_absolute_difference_as_percent_of_the_mean_size": 0.0, "mean_absolute_difference_in_changes_between_members_as_percent_of_their_mean_size": 3.0}}}, {"quantity": "shift from the substrate's own line, of a surface atom that the species has changed, in eV", "methods_and_checks": ["Plane-wave PAW DFT in VASP 6.6.1, as the difference of total energies with and without a core hole, corrected on a surface for the hole's periodic images. Each functional takes the same structure, which r²SCAN+rVV10 in our DFT code relaxed, mostly from a learned potential's proposal. Each element's binding energies are tied to one measured line, so the functionals' agreement on their size shows little, and it's their changes between members that test them. The runs have a frozen core, and on our test molecules r²SCAN's 2p shifts of Al, Si, P and S were on average 6 to 7% larger than all-electron PySCF's, by up to 0.6 eV, and some metals' were off by as large a share or more. A small shift whose initial- and final-state parts nearly cancel can be off by a larger one. A member with unlike atoms of an element gives the sort that its note names. Unless the quantity names an element, that atom can be of another element from one member to the next, as the one that binds comes first. Outside metals each face has its own zero, its vacuum level, so a change of binding energy between faces includes that of their potentials, and spectra wouldn't show it as it stands. Members can differ in their site and coverage, and their own records have the known errors."], "members": [{"member": "hydroxylated α-Al₂O₃(0001), with 15.3 bridging OH per nm²", "note": "1s of surface O bonded to H and 2 Al, and to S of the species; its sort is unchecked against measurements", "r²SCAN": 3.16, "HSE06": 3.11, "PBEsol": 3.04}, {"member": "α-cristobalite SiO₂(101) with 4.9 single silanols per nm²", "note": "2p3/2 of surface Si bonded to 3 O, and to S of the species; its sort is unchecked against measurements", "r²SCAN": -0.46, "HSE06": -0.42, "PBEsol": -0.43}, {"member": "hydroxylated monoclinic HfO₂(-111), with 2.3 terminal OH and 2.3 bridging OH per nm²", "note": "4f7/2 of surface Hf bonded to 5 O, and to S of the species; its sort is unchecked against measurements", "r²SCAN": -0.02, "HSE06": 0.02, "PBEsol": -0.02}], "agreement": {"margin": 0.1, "all methods": {"on_each_member's_sign": {"agree": 2, "disagree": 0, "too_close_to_tell": 1}, "on_each_pair's_order": {"agree": 3, "disagree": 0}}, "HSE06 against r²SCAN": {"on_each_member's_sign": {"agree": 2, "disagree": 0, "too_close_to_tell": 1}, "on_each_pair's_order": {"agree": 3, "disagree": 0}, "mean_difference": 0.01, "mean_absolute_difference_as_percent_of_the_mean_size": 3.6, "mean_absolute_difference_in_changes_between_members_as_percent_of_their_mean_size": 2.5}, "PBEsol against r²SCAN": {"on_each_member's_sign": {"agree": 2, "disagree": 0, "too_close_to_tell": 1}, "on_each_pair's_order": {"agree": 3, "disagree": 0}, "mean_difference": -0.03, "mean_absolute_difference_as_percent_of_the_mean_size": 4.1, "mean_absolute_difference_in_changes_between_members_as_percent_of_their_mean_size": 4.1}}}]}